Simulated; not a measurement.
{"formula": "PtSnSe", "space_group": "P2_13", "property": "large polarons", "method": {"name": "r²SCAN, by Fröhlich's model and Feynman's solution of it, from the band masses, the Born charges and the vibrations at Γ", "program": "dft", "known_error": "In our tests on six simple semiconductors and halides, the electrons' coupling lay within 20% of the value that follows from measurements in five (listed by Devreese, arXiv:cond-mat/0004497) and was half of it in CuCl (whose measured phonon we took from memory), and holes, edges of d or f bands and compounds of Pb, Bi or Po weren't tested."}, "notes": ["Spin–orbit coupling is left out. Where an edge is made of the levels of Pt or Sn or Se, other than s levels, it can change that carrier's mass severalfold, and the other values change with the mass.", "Masses are in electron masses, at the polar phonons' energy from each band edge, and α is the Fröhlich coupling. The model leaves out short-range forces, which can trap a carrier whatever its α.", "Here k is in the reciprocal vectors of the cell that is given."], "caution": "Some of these results are doubtful; see the notes after them.", "values": {"electron_frohlich_coupling": 0.367, "electron_polaron_binding_meV": 7.7, "electron_polaron_mass_m_e": 1.5, "hole_frohlich_coupling": 0.177, "hole_polaron_binding_meV": 3.7, "hole_polaron_mass_m_e": 0.32, "mean_longitudinal_polar_phonon_meV": 21}, "structure": {"cell": {"a": 6.319}, "sites": [["Pt", "4a", 0.003, 0.003, 0.003], ["Sn", "4a", 0.378, 0.378, 0.378], ["Se", "4a", 0.6221, 0.6221, 0.6221]], "relaxed_in": "r²SCAN", "starting_structure": "a calculated one from the Materials Project"}, "ground_state": {"method": "r²SCAN", "program": "dft", "energy_above_hull_meV_per_atom": 7, "magnetic_order": "none"}, "notes_on_the_results": {"notes": ["ε∞ is 21.67 and ε₀ is 29.0, and 1/ε∞ − 1/ε₀, as a mean over directions, is 0.0117. The longitudinal polar modes that screen most lie between 11 and 25 meV.", "Electrons, at a point near k = (0.12, 0, 0): the conductivity mass is 1.4, and α uses ⟨√m⟩² = 1.5. Summed over the polar modes, α is 0.37, and with a mean phonon of 21 meV the length √(ħ/2mω) is 11.1 Å. The polaron is bound by 7.7 meV, and its mass is 1.5. By direction and band, the masses run from about 0.75 to 2.3 or more, so one mass stands for them only roughly. Another valley at a point near k = (0.44, 0.44, 0.44), 0.10 eV further from the gap, is left out.", "Holes, at a point near k = (0.35, 0, 0.32): the conductivity mass is 0.31, and α uses ⟨√m⟩² = 0.35. Summed over the polar modes, α is 0.18, and with a mean phonon of 21 meV the length √(ħ/2mω) is 23.0 Å. The polaron is bound by 3.7 meV, and its mass is 0.32. With the band's anisotropy, the coupling is taken to add to the polaron's mass as α = 0.20 would in a round band. By direction and band, the masses run from about 0.16 to 0.61 or more, so one mass stands for them only roughly.", "With so narrow a calculated gap, ε∞ and a light band's mass can be far off, and the polarons' values with them.", "The remaining notes are on the crystal's structure and ground state.", "The crystal lies 7 meV per atom above another structure of this formula, one built by analogy with a form of PtGeSe, in space group Pca2_1.", "At its size, the gap in r²SCAN is typically 20 to 40% too narrow, by our tests, and can be under half the real one."]}, "run_times": {"this_property": ["r²SCAN DFPT Γ-point phonons, permittivity and Born charges with their ground state (12 atoms, 5×5×5 k-mesh, further k-points of its own for the field's response): 5.3 min on 4 vCPUs (Intel Xeon 6975P-C).", "r²SCAN single point with band energies, 2 runs (12 atoms, 5×5×5 k-mesh): 31 s (bands at 99 k-points) and 67 s (bands at 197 k-points) on 16 vCPUs (Intel Xeon).", "r²SCAN single point with band energies, 4 runs (12 atoms, 5×5×5 k-mesh): from 17 s (bands at 1 k-point) to 23 s (bands at 7 k-points) on 4 vCPUs (Intel Xeon), summing to 79 s.", "Together these used 52 vCPU-minutes."]}}